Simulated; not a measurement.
{"material": "amorphous In₀.₈Mg₀.₂O₁.₄ on monolayer WSe₂", "family": "amorphous insulators on monolayer channels", "design": {"channel": "WSe2", "host": "In", "guest": "Mg", "share": 0.2, "nitrogen": 0}, "what": "one periodic stack of amorphous In₀.₈Mg₀.₂O₁.₄ and monolayer WSe₂, with two interfaces", "formula": "In48Mg12W12H8O88Se24", "method": "A stack is periodic, with one perfect trigonal prismatic sheet of 12 formula units between the two faces of a film of the insulator. The film was melted and quenched alone by the learned potential PET-MAD, with every mass set to 25 u, and four hydrogens on each face, which extra anions balance (two H₂O in an oxide). Restraints kept it within 21 Å, the anions apart, and each hydrogen on an anion near its face. That potential, with D3's dispersion, laid the sheet on the film and set the stack's height. Then r²SCAN+rVV10 relaxed its atoms for up to about eight steps at Γ, and r²SCAN at one other k-point lined up the sheet and the film's middle by the potentials at their atoms. The insulator's edges are medians over 6 cells of the glass alone, which PET-MAD quenched and r²SCAN relaxed. They are from PBE0 with 1/ε∞ of exact exchange, in one snapshot of PET-MAD's zero-point and 300 K vibrations. The sheet is cut from the 2H crystal, as r²SCAN+rVV10 relaxes that. Its edges are the free sheet's in HSE06, each moved as spin–orbit coupling moves r²SCAN's. The code is our DFT code, but for the crystal, the spin–orbit shifts and the glass's ε∞, which are VASP's.", "check_against_measurements": {"summary": "This method failed its check, against 20 barriers for holes by photoemission on MoS₂ and WS₂ of one or more layers. A change of insulator was 1.31 eV off (root mean square), where 0.5 was allowed and predicting no change gives 1.28. The values were 1.0 eV off, and the worst, one each of TiO₂ and ZnO, 2.5 eV. Three changes of channel on silica were 0.95 eV off, against 0.57. Six conduction edges by internal photoemission were from 0.4 eV too low to 1.4 eV too high. These figures are from before hydrogen was tethered to the anions in the melt. The channel's gap, which the barrier for electrons subtracts, is unchecked, as are the density, the permittivity and the bonds.", "properties": {}}, "caveats": ["The barriers rest on the dipoles of the film's faces, which the potential and the assumed amount of hydrogen set, and the standard errors leave that out. The potential feels no long-range field, and nothing keeps a film unpolarised. So a stack's barriers are for the film's middle, between faces whose own can differ by 2 eV. An insulator that is grown on a sheet may meet it quite differently, and its screening of the sheet's gap isn't included.", "A stack has a gap if r²SCAN gives it over 0.3 eV at its one k-point. The others are averaged in, and the mean is unsound if they are the majority.", "By our own rule, a cell is partly crystallised if its cations' strongest Bragg peak is over half a perfect crystal's. Glassy ones have 0.15 to 0.4 of it, and some lie between.", "The hybrid's gaps of these glasses can miss those of real films by about 2 eV either way. Silica's is 9.9 eV against a measured 8.9 (Afanas'ev and Stesmans, 2000).", "The quick quench leaves defects in some films, such as molecules of water, or silicon with under four anions."], "this_stack": {"electron_barrier_ev": -1.409, "hole_barrier_ev": 2.478, "r2scan_gap_at_one_k_point_ev": 1.042}, "mean_of_all_stacks": {"electron_barrier_ev": -1.091, "hole_barrier_ev": 2.159, "percent_with_a_gap": 100.0}, "partly_crystallised": false, "strongest_bragg_peak_of_the_cations": 0.236, "closest_pair_across_without_hydrogen": {"atoms": "Se–O", "angstrom": 2.78}, "hydrogens_on_no_anion": 0, "oxygens_with_two_or_more_hydrogens": 0, "quench_ps": 15.6, "structure_from_learned_potential": {"lattice_angstrom": [[11.424, 0.0, 0.0], [-5.712, 9.894, 0.0], [0.0, 0.0, 26.464]], "sites_fractional": [["W", 0.1841, 0.6999, 0.0604], ["Se", 0.8522, 0.3675, 0.9961], ["Se", 0.8528, 0.3678, 0.1222], ["W", 0.352, 0.0336, 0.0601], ["Se", 0.0193, 0.7, 0.9964], ["Se", 0.0176, 0.7017, 0.1224], ["W", 0.1866, 0.2011, 0.0588], ["Se", 0.8514, 0.866, 0.9955], ["Se", 0.8514, 0.8683, 0.1206], ["W", 0.3524, 0.5359, 0.0607], ["Se", 0.0206, 0.2018, 0.9956], ["Se", 0.0204, 0.2012, 0.12], ["W", 0.5189, 0.8665, 0.0595], ["Se", 0.1867, 0.5355, 0.997], ["Se", 0.1837, 0.5331, 0.1233], ["W", 0.5194, 0.3683, 0.0603], ["Se", 0.1872, 0.034, 0.9963], ["Se", 0.1844, 0.0339, 0.122], ["W", 0.6843, 0.7, 0.0591], ["Se", 0.3528, 0.3709, 0.998], ["Se", 0.3517, 0.367, 0.1229], ["W", 0.8528, 0.0346, 0.0578], ["Se", 0.5177, 0.6999, 0.9966], ["Se", 0.5203, 0.7019, 0.1232], ["W", 0.6869, 0.2016, 0.0594], ["Se", 0.3504, 0.865, 0.998], ["Se", 0.3526, 0.8673, 0.1229], ["W", 0.8527, 0.5343, 0.0594], ["Se", 0.5193, 0.2007, 0.9981], ["Se", 0.5199, 0.2009, 0.1227], ["W", 0.0189, 0.8671, 0.0587], ["Se", 0.685, 0.5331, 0.9966], ["Se", 0.6866, 0.5351, 0.1226], ["W", 0.0192, 0.3682, 0.0589], ["Se", 0.6843, 0.0336, 0.9959], ["Se", 0.6876, 0.035, 0.1208], ["In", 0.2901, 0.4509, 0.3249], ["O", 0.0167, 0.845, 0.4523], ["O", 0.4253, 0.531, 0.4498], ["O", 0.848, 0.5547, 0.6803], ["In", 0.8741, 0.958, 0.3676], ["O", 0.2702, 0.8854, 0.5328], ["O", 0.6167, 0.0957, 0.4275], ["O", 0.5178, 0.1853, 0.6993], ["O", 0.3665, 0.5329, 0.7861], ["O", 0.5085, 0.5786, 0.5585], ["In", 0.4098, 0.375, 0.5838], ["In", 0.2136, 0.0298, 0.546], ["In", 0.7983, 0.0053, 0.8369], ["O", 0.7913, 0.7865, 0.5587], ["O", 0.0261, 0.3994, 0.5824], ["In", 0.5782, 0.7069, 0.8001], ["O", 0.2419, 0.7513, 0.8295], ["O", 0.8765, 0.6203, 0.3286], ["O", 0.5812, 0.5623, 0.8499], ["In", 0.599, 0.682, 0.4195], ["O", 0.1696, 0.4567, 0.3855], ["O", 0.1275, 0.9398, 0.621], ["O", 0.2539, 0.2456, 0.3959], ["In", 0.1386, 0.6831, 0.5416], ["O", 0.7226, 0.905, 0.4381], ["In", 0.6297, 0.1134, 0.2906], ["O", 0.5769, 0.8934, 0.6083], ["In", 0.4775, 0.8547, 0.684], ["O", 0.7463, 0.6623, 0.4625], ["Mg", 0.0258, 0.5055, 0.3658], ["In", 0.8298, 0.4347, 0.2715], ["O", 0.5178, 0.0878, 0.796], ["O", 0.7121, 0.2941, 0.3375], ["O", 0.4266, 0.8232, 0.455], ["O", 0.7477, 0.3109, 0.4958], ["O", 0.7579, 0.3622, 0.7558], ["O", 0.0212, 0.1525, 0.7392], ["O", 0.1328, 0.6811, 0.728], ["In", 0.384, 0.3926, 0.8398], ["In", 0.4107, 0.9972, 0.4666], ["In", 0.9389, 0.9294, 0.6103], ["O", 0.0411, 0.9336, 0.3427], ["O", 0.6256, 0.5809, 0.7448], ["Mg", 0.5668, 0.9133, 0.3996], ["In", 0.8791, 0.8993, 0.4866], ["O", 0.6936, 0.4554, 0.5943], ["Mg", 0.1136, 0.3324, 0.769], ["O", 0.7253, 0.362, 0.8625], ["O", 0.5274, 0.3761, 0.5177], ["O", 0.4857, 0.3117, 0.7996], ["In", 0.8943, 0.6789, 0.4062], ["In", 0.7813, 0.9374, 0.2462], ["O", 0.9953, 0.0669, 0.4293], ["In", 0.8951, 0.4784, 0.6064], ["In", 0.2889, 0.668, 0.4096], ["O", 0.3101, 0.1163, 0.4781], ["O", 0.4744, 0.713, 0.3696], ["O", 0.3212, 0.6082, 0.275], ["O", 0.5558, 0.3528, 0.4036], ["O", 0.2148, 0.3253, 0.6086], ["O", 0.3147, 0.6709, 0.5698], ["Mg", 0.9398, 0.5242, 0.7405], ["O", 0.9373, 0.8837, 0.2353], ["O", 0.6513, 0.4414, 0.2651], ["O", 0.4764, 0.4694, 0.3283], ["O", 0.4352, 0.6537, 0.6632], ["In", 0.7165, 0.5755, 0.5321], ["O", 0.3098, 0.9788, 0.398], ["In", 0.8288, 0.7228, 0.7231], ["In", 0.6768, 0.6107, 0.3023], ["O", 0.4516, 0.7919, 0.7596], ["O", 0.7321, 0.2671, 0.6201], ["In", 0.1551, 0.6287, 0.2694], ["Mg", 0.3976, 0.149, 0.7598], ["In", 0.421, 0.4975, 0.7109], ["O", 0.3898, 0.1764, 0.5877], ["O", 0.0971, 0.637, 0.6228], ["O", 0.5121, 0.9351, 0.3311], ["In", 0.0452, 0.2405, 0.5498], ["O", 0.9567, 0.2743, 0.4749], ["Mg", 0.1332, 0.2241, 0.6745], ["O", 0.2105, 0.8404, 0.2645], ["In", 0.3326, 0.0846, 0.6579], ["O", 0.2021, 0.4237, 0.702], ["In", 0.7076, 0.3119, 0.4159], ["In", 0.5202, 0.3104, 0.3249], ["Mg", 0.6538, 0.1604, 0.7414], ["In", 0.6095, 0.7305, 0.6101], ["O", 0.8219, 0.0553, 0.3147], ["O", 0.2579, 0.1648, 0.7116], ["O", 0.7723, 0.8601, 0.7718], ["In", 0.6013, 0.2568, 0.5542], ["O", 0.9062, 0.1219, 0.2132], ["O", 0.8954, 0.6417, 0.7887], ["In", 0.1607, 0.027, 0.4112], ["O", 0.4866, 0.4137, 0.6584], ["Mg", 0.1322, 0.7895, 0.6671], ["In", 0.1136, 0.2857, 0.432], ["O", 0.0368, 0.4457, 0.7866], ["O", 0.2274, 0.3391, 0.504], ["O", 0.9273, 0.5775, 0.5338], ["Mg", 0.4943, 0.7697, 0.2943], ["O", 0.0372, 0.0401, 0.541], ["Mg", 0.9495, 0.4455, 0.4862], ["In", 0.118, 0.0765, 0.7818], ["In", 0.6905, 0.4844, 0.8064], ["O", 0.9354, 0.0986, 0.644], ["In", 0.2056, 0.5191, 0.629], ["O", 0.4459, 0.1255, 0.2926], ["Mg", 0.9499, 0.2398, 0.2791], ["In", 0.4461, 0.9007, 0.8288], ["In", 0.5251, 0.2049, 0.8602], ["O", 0.9813, 0.6143, 0.2361], ["In", 0.8529, 0.3142, 0.8228], ["O", 0.1345, 0.2681, 0.2951], ["In", 0.7425, 0.1164, 0.4878], ["O", 0.9692, 0.9804, 0.846], ["O", 0.7835, 0.2428, 0.2434], ["In", 0.0129, 0.7887, 0.2839], ["O", 0.7758, 0.8191, 0.6639], ["O", 0.1624, 0.5761, 0.4795], ["In", 0.6506, 0.3847, 0.6751], ["O", 0.0366, 0.8655, 0.7238], ["O", 0.1748, 0.6955, 0.3536], ["O", 0.3409, 0.9019, 0.6501], ["O", 0.9032, 0.4963, 0.4191], ["O", 0.1864, 0.2663, 0.8216], ["In", 0.3336, 0.5588, 0.5116], ["O", 0.5863, 0.9374, 0.2379], ["Mg", 0.4195, 0.8858, 0.5739], ["In", 0.8282, 0.0121, 0.717], ["O", 0.4185, 0.2838, 0.9011], ["O", 0.007, 0.4299, 0.2992], ["O", 0.2427, 0.0051, 0.8019], ["O", 0.7889, 0.1322, 0.7824], ["O", 0.5996, 0.8606, 0.8526], ["In", 0.4044, 0.3301, 0.453], ["O", 0.6681, 0.035, 0.6925], ["In", 0.7469, 0.0937, 0.616], ["O", 0.83, 0.0795, 0.5483], ["O", 0.5467, 0.0569, 0.5339], ["In", 0.1108, 0.7997, 0.7871], ["O", 0.8883, 0.1941, 0.879], ["O", 0.644, 0.7479, 0.2666], ["O", 0.4563, 0.0174, 0.8959], ["In", 0.3264, 0.9317, 0.3262], ["In", 0.2439, 0.6223, 0.773], ["O", 0.7562, 0.7429, 0.3667], ["H", 0.1484, 0.194, 0.3035], ["H", 0.0132, 0.9586, 0.2189], ["H", 0.846, 0.1603, 0.2083], ["H", 0.5611, 0.945, 0.2039], ["H", 0.9291, 0.8835, 0.8431], ["H", 0.9831, 0.2228, 0.8831], ["H", 0.4821, 0.3526, 0.9237], ["H", 0.3714, 0.9843, 0.9133]]}, "structure_after_r2scan": {"lattice_angstrom": [[11.424, 0.0, 0.0], [-5.712, 9.894, 0.0], [0.0, 0.0, 26.464]], "sites_fractional": [["W", 0.1779, 0.7567, 0.0651], ["Se", 0.8456, 0.4251, 0.0003], ["Se", 0.8473, 0.4254, 0.1274], ["W", 0.3454, 0.0913, 0.0653], ["Se", 0.0131, 0.7575, 0.001], ["Se", 0.0115, 0.7577, 0.1278], ["W", 0.1805, 0.2578, 0.0633], ["Se", 0.8464, 0.9239, 0.9999], ["Se", 0.8432, 0.9235, 0.1249], ["W", 0.3457, 0.5913, 0.0637], ["Se", 0.0144, 0.2596, 0.0], ["Se", 0.0142, 0.2608, 0.1246], ["W", 0.5136, 0.9245, 0.0639], ["Se", 0.1802, 0.5936, 0.0006], ["Se", 0.1791, 0.5902, 0.1276], ["W", 0.514, 0.4251, 0.0643], ["Se", 0.1804, 0.0903, 0.0008], ["Se", 0.1778, 0.0915, 0.1277], ["W", 0.678, 0.7557, 0.0627], ["Se", 0.3474, 0.4255, 0.0008], ["Se", 0.3461, 0.4243, 0.127], ["W", 0.8461, 0.092, 0.0626], ["Se", 0.5117, 0.7579, 0.0001], ["Se", 0.5129, 0.7563, 0.1265], ["W", 0.6814, 0.2582, 0.0642], ["Se", 0.3436, 0.9233, 0.0031], ["Se", 0.3467, 0.9241, 0.1281], ["W", 0.846, 0.5913, 0.0641], ["Se", 0.5138, 0.2561, 0.0026], ["Se", 0.5145, 0.2588, 0.1279], ["W", 0.013, 0.9241, 0.0638], ["Se", 0.6795, 0.5896, 0.0002], ["Se", 0.6798, 0.592, 0.1274], ["W", 0.0134, 0.427, 0.0631], ["Se", 0.6784, 0.0912, 0.0001], ["Se", 0.6817, 0.0922, 0.1265], ["In", 0.3028, 0.4522, 0.326], ["O", 0.0174, 0.8293, 0.4523], ["O", 0.4273, 0.5132, 0.4485], ["O", 0.8553, 0.5421, 0.6797], ["In", 0.8756, 0.944, 0.3662], ["O", 0.2717, 0.8682, 0.5323], ["O", 0.6161, 0.0798, 0.4264], ["O", 0.5316, 0.1858, 0.698], ["O", 0.3754, 0.5277, 0.7825], ["O", 0.5071, 0.5635, 0.556], ["In", 0.4028, 0.3569, 0.5787], ["In", 0.2146, 0.012, 0.545], ["In", 0.8048, 0.0032, 0.8327], ["O", 0.7901, 0.7681, 0.5571], ["O", 0.0259, 0.3863, 0.5785], ["In", 0.5727, 0.7026, 0.7999], ["O", 0.2433, 0.7356, 0.8293], ["O", 0.8805, 0.6071, 0.3267], ["O", 0.5779, 0.5544, 0.8447], ["In", 0.5985, 0.6611, 0.4159], ["O", 0.1722, 0.4444, 0.3856], ["O", 0.129, 0.9252, 0.6202], ["O", 0.2557, 0.2273, 0.3955], ["In", 0.1376, 0.6662, 0.5416], ["O", 0.7218, 0.8866, 0.4361], ["In", 0.6422, 0.1031, 0.2919], ["O", 0.5781, 0.8754, 0.6084], ["In", 0.48, 0.8415, 0.6839], ["O", 0.7467, 0.6448, 0.4605], ["Mg", 0.0255, 0.4891, 0.3642], ["In", 0.8369, 0.4244, 0.269], ["O", 0.5391, 0.0889, 0.797], ["O", 0.7218, 0.285, 0.3372], ["O", 0.4283, 0.8051, 0.4561], ["O", 0.7484, 0.2948, 0.495], ["O", 0.7623, 0.356, 0.7593], ["O", 0.0183, 0.119, 0.7314], ["O", 0.1344, 0.6677, 0.7278], ["In", 0.3755, 0.3799, 0.8355], ["In", 0.4134, 0.9817, 0.4664], ["In", 0.9402, 0.9113, 0.607], ["O", 0.0432, 0.9178, 0.3429], ["O", 0.6305, 0.5404, 0.7351], ["Mg", 0.5669, 0.8954, 0.3997], ["In", 0.8779, 0.884, 0.4851], ["O", 0.6929, 0.4427, 0.5957], ["Mg", 0.0598, 0.2861, 0.7664], ["O", 0.719, 0.3594, 0.8654], ["O", 0.5316, 0.3608, 0.5165], ["O", 0.4833, 0.299, 0.8007], ["In", 0.8977, 0.6655, 0.4045], ["In", 0.7896, 0.9301, 0.2445], ["O", 0.9959, 0.0516, 0.4285], ["In", 0.8925, 0.4611, 0.6067], ["In", 0.2849, 0.6576, 0.4092], ["O", 0.3132, 0.1004, 0.4774], ["O", 0.4671, 0.6919, 0.3684], ["O", 0.3279, 0.5997, 0.2726], ["O", 0.5574, 0.3369, 0.4026], ["O", 0.2099, 0.3072, 0.6067], ["O", 0.3143, 0.6532, 0.5696], ["Mg", 0.9418, 0.5129, 0.7412], ["O", 0.9446, 0.8751, 0.2349], ["O", 0.6568, 0.4291, 0.2632], ["O", 0.4868, 0.4623, 0.3285], ["O", 0.4367, 0.6398, 0.6641], ["In", 0.7193, 0.5587, 0.5305], ["O", 0.3067, 0.9531, 0.3986], ["In", 0.833, 0.7077, 0.7233], ["In", 0.6845, 0.6005, 0.2993], ["O", 0.4475, 0.7824, 0.7594], ["O", 0.7381, 0.2489, 0.615], ["In", 0.1611, 0.6192, 0.2676], ["Mg", 0.4127, 0.1408, 0.7591], ["In", 0.4083, 0.4741, 0.709], ["O", 0.3907, 0.1615, 0.5857], ["O", 0.0968, 0.6214, 0.6224], ["O", 0.518, 0.9221, 0.3311], ["In", 0.0436, 0.2232, 0.5479], ["O", 0.9585, 0.2592, 0.4731], ["Mg", 0.1346, 0.2074, 0.6717], ["O", 0.2179, 0.8311, 0.2639], ["In", 0.344, 0.0772, 0.6568], ["O", 0.1885, 0.4038, 0.7008], ["In", 0.7104, 0.299, 0.4154], ["In", 0.5285, 0.3014, 0.3236], ["Mg", 0.6709, 0.1591, 0.7397], ["In", 0.6067, 0.709, 0.6095], ["O", 0.8276, 0.0472, 0.3142], ["O", 0.2691, 0.157, 0.7099], ["O", 0.7629, 0.8351, 0.7679], ["In", 0.6035, 0.2417, 0.5546], ["O", 0.9266, 0.1154, 0.2144], ["O", 0.8977, 0.633, 0.7894], ["In", 0.162, 0.01, 0.4111], ["O", 0.4724, 0.3975, 0.6536], ["Mg", 0.1353, 0.7768, 0.6666], ["In", 0.1162, 0.2708, 0.4303], ["O", 0.035, 0.4364, 0.789], ["O", 0.2307, 0.325, 0.5036], ["O", 0.9251, 0.5616, 0.5338], ["Mg", 0.4999, 0.7601, 0.2927], ["O", 0.0395, 0.0237, 0.5388], ["Mg", 0.9505, 0.4299, 0.4861], ["In", 0.129, 0.0637, 0.7765], ["In", 0.6885, 0.4743, 0.8058], ["O", 0.9334, 0.0807, 0.6381], ["In", 0.2008, 0.5009, 0.6274], ["O", 0.4561, 0.115, 0.2931], ["Mg", 0.9627, 0.2327, 0.2784], ["In", 0.4434, 0.8959, 0.827], ["In", 0.5206, 0.199, 0.8629], ["O", 0.9874, 0.606, 0.234], ["In", 0.8484, 0.3123, 0.8271], ["O", 0.1473, 0.2655, 0.2975], ["In", 0.744, 0.1013, 0.4855], ["O", 0.9712, 0.9712, 0.8388], ["O", 0.7929, 0.2325, 0.2429], ["In", 0.0193, 0.7781, 0.2827], ["O", 0.7789, 0.7999, 0.6619], ["O", 0.1629, 0.5626, 0.479], ["In", 0.6455, 0.3946, 0.6787], ["O", 0.0407, 0.8548, 0.7244], ["O", 0.1729, 0.6807, 0.3521], ["O", 0.345, 0.8918, 0.6507], ["O", 0.9059, 0.4832, 0.4187], ["O", 0.1827, 0.2549, 0.8105], ["In", 0.336, 0.5478, 0.5091], ["O", 0.5966, 0.931, 0.2375], ["Mg", 0.4216, 0.8679, 0.5726], ["In", 0.8267, 0.9828, 0.7105], ["O", 0.3918, 0.2658, 0.8971], ["O", 0.0152, 0.4218, 0.2969], ["O", 0.2552, 0.9916, 0.7982], ["O", 0.831, 0.1512, 0.7794], ["O", 0.6054, 0.8629, 0.8486], ["In", 0.4065, 0.3136, 0.4519], ["O", 0.6729, 0.0217, 0.6929], ["In", 0.7464, 0.0747, 0.6124], ["O", 0.8295, 0.0567, 0.5441], ["O", 0.5492, 0.0407, 0.5335], ["In", 0.114, 0.7855, 0.7873], ["O", 0.8563, 0.1738, 0.8809], ["O", 0.6519, 0.7406, 0.2662], ["O", 0.4559, 0.01, 0.8945], ["In", 0.3338, 0.9224, 0.3255], ["In", 0.239, 0.6006, 0.7728], ["O", 0.7591, 0.7291, 0.3649], ["H", 0.1632, 0.1931, 0.3069], ["H", 0.0215, 0.9548, 0.221], ["H", 0.868, 0.1532, 0.2061], ["H", 0.5694, 0.9427, 0.2043], ["H", 0.9285, 0.8736, 0.8379], ["H", 0.9235, 0.2014, 0.9072], ["H", 0.4275, 0.3159, 0.9281], ["H", 0.3772, 0.9749, 0.9161]]}, "definitions": "The barrier for holes is the channel's valence edge less the insulator's, and that for electrons is the insulator's conduction edge less the channel's. By our own rule, the glass's valence edge passes over one filled level for every 20 anions, which in oxides usually puts it 0.2 to 0.7 eV under the highest, and with nitrogen can put it further. Its conduction edge passes over up to as many empty levels that are spread over fewer than ten atoms.", "run_times": ["r²SCAN and HSE06 on the channel in our DFT code, 2 runs (3 to 12 atoms): 24 to 45 s each on 16 vCPUs (AMD EPYC, Intel Xeon).", "melt, quench and vibrations of the glass with PET-MAD, 6 runs (120 atoms): 2,416 to 3,695 s each on 4 vCPUs (AMD EPYC).", "r²SCAN relaxation of the glass in our DFT code, 6 runs (120 atoms): 203 to 522 s each on 16 vCPUs (AMD EPYC).", "levels of the glass in our DFT code, once with HSE06 and twice with dielectric-dependent PBE0, 6 runs (120 atoms): 329 to 524 s each on 16 vCPUs (AMD EPYC).", "melt and quench of the film with PET-MAD, 16 runs (156 atoms): 2,394 to 3,899 s each on 4 vCPUs (AMD EPYC).", "relaxation of the sheet on the film with PET-MAD and D3, 16 runs (192 atoms): 492 to 819 s each on 4 vCPUs (AMD EPYC).", "r²SCAN+rVV10 relaxation of the stack in our DFT code, 16 runs (192 atoms): 117 to 301 s each on 16 vCPUs (AMD EPYC, Intel Xeon)."]}